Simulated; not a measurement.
{"formula": "Fr2KGdBr6", "space_group": "Fm-3m", "property": "relaxed structure and formation energy", "method": {"name": "r²SCAN+rVV10", "program": "our DFT code", "known_error": "On compounds with a large volume per atom in our tests, it missed measured formation enthalpies by 0.06 eV per atom and volumes by 1.7% on average."}, "notes": ["DFT took every step of the relaxation. No distortion of lower symmetry was looked for, except any that an order of spins or orbitals brings, so the crystal may be unstable against one.", "The values with spin–orbit coupling rest on a further run, with no atom moved and the spins started along c. All the others leave it out.", "The hull is built from a list of measured and predicted phases of these elements, in the same method. Most of those were relaxed by a learned potential and then loosely by DFT, which in a few left the potential's cell as it was.", "Our list of phases has no other structure of this formula, so none was compared.", "Nearly all the compounds of Fr from which the hull is built are copies of like elements' compounds, so a missing competing phase is likelier than usual.", "Francium has no stable isotope, so this crystal is radioactive.", "The gap of a halide in r²SCAN+rVV10 is typically 25 to 35% too narrow, by our tests.", "With spin–orbit coupling a gap in r²SCAN+rVV10 is usually too narrow, so it needn't be nearer the real one than the gap without.", "r²SCAN+rVV10 can choose the wrong magnetic order, or give one to a crystal that really has none."], "caution": "Some of these results are doubtful; see the notes after them.", "values": {"formation_energy_eV_per_atom": -2.082, "energy_above_hull_meV_per_atom": 9, "band_gap_eV": 3.76, "gap_is_direct": true, "least_direct_gap_eV": 3.76, "density_g_per_cm3": 4.63, "volume_Å3_per_atom": 40.19, "magnetic_order": "ferromagnetic", "kind_of_order_is_decided_in_this_method": false, "net_moment_μB_per_formula_unit": 7.0, "formation_energy_with_spin_orbit_eV_per_atom": -2.078, "band_gap_with_spin_orbit_eV": 3.54, "dimensions_of_bonding": 3, "is_polar": false, "nearest_neighbours_Å": {"Gd–Br": 2.79, "K–Br": 3.06, "Fr–Br": 4.14}, "neighbours": {"Fr": "12 Br at 4.14 Å [FrBr₁₂ cuboctahedron]", "K": "6 Br at 3.06 Å [KBr₆ octahedron]", "Gd": "6 Br at 2.79 Å [GdBr₆ octahedron]", "Br": "1 Gd at 2.79 Å, 1 K at 3.06 Å and 4 Fr at 4.14 Å"}, "lowest_mixture_of_other_formulas": [{"formula": "Fr3GdBr6", "space_group": "C2/c", "share_of_atoms": 0.667, "formation_energy_eV_per_atom": -2.097, "structure_is_by_analogy": true}, {"formula": "K2GdBr5", "space_group": "Pnma", "share_of_atoms": 0.267, "formation_energy_eV_per_atom": -2.102, "structure_is_by_analogy": true}, {"formula": "KBr", "space_group": "Fm-3m", "share_of_atoms": 0.067, "formation_energy_eV_per_atom": -1.979, "structure_is_from": "the Materials Project"}], "energy_above_that_mixture_meV_per_atom": 9}, "structure": {"cell": {"a": 11.715}, "sites": [["Fr", "8c", 0.25, 0.25, 0.25], ["K", "4a", 0, 0, 0], ["Gd", "4b", 0.5, 0.5, 0.5], ["Br", "24e", 0.2615, 0, 0]], "relaxed_in": "r²SCAN+rVV10", "before_relaxation": {"source": "a guess, made by putting other elements into another crystal's structure, with its cell estimated from like compounds, by learned potentials and a fit to DFT's volumes", "space_group": "Fm-3m", "cell": {"a": 11.955}, "sites": [["Fr", "8c", 0.25, 0.25, 0.25], ["K", "4a", 0, 0, 0], ["Gd", "4b", 0.5, 0.5, 0.5], ["Br", "24e", 0.2629, 0, 0]]}}, "repeats": [{"of": "relaxation and ground state", "report": ["VASP relaxed Fr₂KGdBr₆ again in r²SCAN+rVV10, from our DFT code's structure but with its own starting spins, with VASP's own PAW files and energies of the elements. Our DFT code's values are in brackets.", "It has space group Fm-3m, with a = 11.719 Å (11.715 Å).", "Formation energy: −2.084 eV per atom (−2.082).", "Volume: 40.24 Å³ per atom (40.19).", "Gap: 3.57 eV (3.76).", "Net moment: 7.00 μB per formula unit (7.00).", "Largest site moment: 6.96 μB (6.96).", "Magnetism: undecided, since the lowest states are too close to rank with confidence. One has opposed spins and no net moment, and the results here are for another, which is ferromagnetic, with a net moment of 7.00 μB per formula unit (μ₀M = 0.203 T). The moments within atomic spheres, whose radii are about 0.4 of each atom's shortest bond and so grow with it, are Gd 6.96 μB. The spins lie 8.3 Å or more apart and hardly couple, so they would be paramagnetic at all but the lowest temperatures.", "No state is clearly lower than this one, of those found from three collinear starts. On the structure relaxed from parallel spins, rougher runs with fewer k-points give the states these energies in meV per Gd, by the share of Gd–Gd pairs that are opposed: 2/3 at 8.29 Å, −0.4; half at 8.29 Å, −0.2; parallel, 0. With each relaxed and with the full k-points, the best other state lies 0.2 meV per Gd lower. That is within these runs' error, and here parallel spins are shown."], "run_times": {"this_calculation": ["The learned potential PET-OMat, finite-difference Hessian to precondition DFT's relaxation, 3 runs: from 7 s (10 atoms) to 7 s (20 atoms) on 4 vCPUs, summing to 21 s."]}}], "notes_on_the_results": {"notes": ["The formation energy is relative to bcc Fr (a calculated form, as the solid has never been made), bcc K, ferromagnetic hcp Gd and solid Br₂.", "The relaxed crystal is itself among the listed phases, one built by analogy with a form of Cs₂KYBr₆.", "The magnetic order is undecided, since the lowest states are too close to rank with confidence. The spins lie 8.3 Å or more apart and hardly couple, so they would be paramagnetic at all but the lowest temperatures.", "The band gap is direct, at Γ. Both edges of the gap belong to the minority spin."]}, "run_times": {"relaxation_and_ground_state": ["Our DFT code, r²SCAN+rVV10 single point, 5 runs (spin-polarised): from 49 s (10 atoms, 3×3×3 k-mesh, light settings) to 2.1 min (20 atoms, 16 k-points, light settings) on 4 vCPUs (Intel Xeon), summing to 6.8 min.", "Our DFT code, r²SCAN+rVV10 relaxation (10 atoms, 3×3×3 k-mesh, spin-polarised, 6 steps): 4.6 min on 4 vCPUs (Intel Xeon).", "Our DFT code, r²SCAN+rVV10 relaxation, 3 runs (spin-polarised, 2 steps): from 36 s (10 atoms, 5×5×5 k-mesh) to 2.6 min (20 atoms, 64 k-points) on 16 vCPUs (Intel Xeon), summing to 4.0 min.", "Our DFT code, r²SCAN+rVV10 single point with band energies (10 atoms, 128 k-points, bands at 22 k-points, spin-polarised): 42 s on 16 vCPUs (Intel Xeon).", "Our DFT code, r²SCAN+rVV10 single point with band energies, 2 runs (10 atoms, spin-polarised): 78 s (16 k-points, bands at 7 k-points) and 1.9 min (128 k-points, bands at 2 k-points) on 4 vCPUs (Intel Xeon).", "Our DFT code, r²SCAN+rVV10+SOC single point with band energies, 2 runs (10 atoms, 16 k-points): 2.0 min (bands at 7 k-points) and 4.1 min (with a search for the band edges over many further k-points) on 16 vCPUs (Intel Xeon).", "Together these used 3.8 vCPU-hours."]}}